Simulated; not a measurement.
{"material": "amorphous As₁₈Se₈₂", "family": "infrared chalcogenide glasses", "design": {"base": "Se", "second": "As", "second_percent": 18, "third": null, "third_percent": 0, "fourth": null, "fourth_percent": 0}, "nominal_atomic_percent": {"As": 18.0, "Se": 82.0}, "method": "One cell of this glass, which learned potentials quenched from the melt and DFT then relaxed. One cell's values scatter about the glass's. The melts were cooled under a load, which was chosen to bring six trial glasses near their measured densities. So fast a quench leaves more disorder than a real glass has, and the composition may really crystallise or unmix. VASP then calculated the cells in r²SCAN+rVV10 at one k-point, without spin. A cell counts as relaxed if no force is over 0.15 eV/Å. A learned potential proposes how the ions follow a strain or a field, and directions in which it slides are pinned. That can leave one cell's modulus a fifth too high. The moduli are Voigt's averages, an upper bound. Neighbours are counted within 0.4 Å of the sum of their covalent radii but not across four-membered rings, and their means are over the atoms. The mean bond length averages each kind of bond's median. The formation energy is from the elements' crystals and molecules, whose runs had their own cutoff and k-meshes, with no correction. The electrons' responses are plain r²SCAN's. The spectrum is of independent electrons on a finer mesh, with the empty bands raised by HSE06's shift. Tauc's line is fitted where α is 100,000 to 400,000 per cm. The index is at 1550 nm, from that spectrum alone. The index leaves out the defects' absorption, below the Tauc gap or under 0.25 eV in r²SCAN. A nearly gapless cell's index can be a fifth from the others'.", "check_against_measurements": {"summary": "Against measurements on chalcogenide films and glasses, this method's mean error, and its root-mean-square error in a change, were: density 3% low and 4% (32 cases, and 1 with no value); Young's modulus 14% low and 20% (32 cases); index 7% high and 11% (18 cases); dielectric constant κ 4% high and 24% (8 cases, and 2 with no value); Tauc gap 22% low and 29% (27 cases). Over amorphous materials of all sorts, they were 1% high and 2% for 50 bond lengths, and 1% high and 13% for 53 coordination numbers. Between like materials the Tauc gap did no better than predicting no change. There were too few cases to judge dielectric constant κ. No formation energy or thermal conductivity was compared.", "properties": {"density": {"bar": "met", "least_change_taken_as_resolved": "10%"}, "Young's modulus": {"bar": "missed, with an error in a change of 20%, against a bar of 13% and 44% for predicting no change", "least_change_taken_as_resolved": "22%"}, "refractive index": {"bar": "missed, with an error in a change of 11%, against a bar of 3.5% and 22% for predicting no change", "least_change_taken_as_resolved": "13%"}, "mean bond length": {"bar": "missed, with an error in a change of 2.7% among films, against a bar of 2% and 22% for predicting no change", "least_change_taken_as_resolved": "4%"}, "mean coordination number": {"bar": "missed, with an error in a change of 13% (15% among films), against a bar of 10% and 69% for predicting no change", "least_change_taken_as_resolved": "17%"}}, "failed": {"Tauc gap, between like materials": "an error in a change of 29%, against a bar of 9% and 24% for predicting no change"}}, "atoms_in_the_cell": {"As": 18, "Se": 82}, "density_g_per_cm3": 4.269, "youngs_modulus_gpa": 12.202, "mean_coordination": 2.18, "mean_bond_length_angstrom": 2.391, "formation_energy_ev_per_atom": 0.04, "static_dielectric_constant": 9.288, "refractive_index": 2.737, "tauc_gap_ev": 1.531, "bulk_modulus_gpa": 11.025, "shear_modulus_gpa": 4.638, "electronic_dielectric_constant": 7.356, "hse06_gap_between_levels_at_gamma_ev": 1.579, "failures": [], "structure_from_the_learned_potential": {"cubic_cell_side_angstrom": 14.393, "positions_angstrom": {"As": [[0.668, 8.344, 0.186], [0.299, 1.365, 0.519], [0.353, 6.409, 8.518], [10.106, 12.564, 2.593], [1.822, 6.155, 2.374], [7.52, 5.727, 13.385], [7.173, 5.313, 5.3], [3.431, 8.057, 12.449], [1.834, 6.887, 5.585], [9.58, 10.537, 10.001], [7.438, 10.003, 2.603], [8.455, 6.77, 8.541], [3.619, 0.533, 11.289], [12.529, 4.289, 0.575], [1.316, 12.931, 6.078], [5.31, 10.882, 5.108], [7.382, 0.086, 5.868], [13.805, 3.373, 3.758]], "Se": [[10.396, 2.616, 11.205], [8.762, 2.147, 0.511], [6.85, 2.613, 13.631], [7.604, 8.29, 13.512], [7.82, 0.794, 2.166], [8.468, 3.741, 4.029], [4.434, 5.926, 12.06], [6.155, 6.597, 10.545], [11.11, 10.746, 8.1], [10.719, 8.714, 11.256], [2.727, 1.149, 0.458], [12.984, 10.179, 3.375], [10.134, 12.514, 11.246], [10.954, 13.548, 0.526], [12.374, 13.018, 10.433], [8.788, 7.04, 4.906], [7.725, 11.027, 4.732], [2.994, 8.829, 10.179], [4.65, 13.402, 12.836], [11.928, 5.328, 8.926], [2.821, 12.013, 2.584], [10.801, 7.234, 8.129], [10.825, 4.085, 6.26], [14.032, 3.099, 11.65], [7.071, 1.147, 11.801], [6.595, 2.437, 3.311], [7.403, 11.59, 7.993], [8.27, 2.386, 10.2], [3.223, 1.067, 4.625], [14.295, 11.85, 0.441], [14.182, 9.406, 6.428], [7.079, 5.673, 1.351], [1.371, 8.155, 3.601], [12.189, 12.322, 3.847], [7.486, 13.934, 8.203], [9.729, 0.62, 5.352], [9.861, 9.232, 13.341], [6.64, 8.795, 11.38], [12.716, 7.839, 0.079], [7.921, 4.661, 7.543], [3.222, 2.29, 12.871], [5.033, 8.551, 4.479], [1.311, 1.74, 8.585], [4.274, 3.927, 8.796], [4.976, 13.037, 2.587], [4.879, 4.942, 1.276], [12.088, 11.895, 13.779], [1.264, 11.568, 8.088], [3.839, 7.054, 1.371], [2.3, 3.6, 7.518], [2.946, 12.366, 9.494], [5.363, 1.89, 8.58], [13.812, 8.612, 8.584], [5.951, 12.413, 11.077], [13.042, 4.685, 5.623], [6.367, 11.746, 1.219], [6.031, 2.076, 6.245], [2.68, 4.994, 4.308], [12.245, 8.813, 5.1], [2.266, 11.13, 4.692], [0.686, 10.353, 13.219], [1.218, 0.402, 3.601], [9.758, 10.283, 1.99], [7.962, 8.269, 6.731], [9.812, 5.297, 13.846], [10.448, 4.934, 11.601], [3.302, 14.122, 6.638], [5.285, 10.691, 7.565], [13.992, 0.894, 12.661], [1.353, 6.884, 12.811], [13.864, 1.283, 4.925], [1.531, 13.707, 10.988], [13.507, 6.123, 10.581], [11.84, 2.924, 2.422], [0.503, 3.751, 0.419], [10.752, 1.838, 7.055], [12.598, 6.33, 1.872], [2.687, 6.795, 9.078], [3.908, 7.832, 6.436], [13.626, 2.393, 9.475], [11.742, 13.009, 8.205], [7.63, 11.4, 12.306]]}}, "structure_relaxed_by_dft": {"cubic_cell_side_angstrom": 14.492, "positions_angstrom": {"As": [[0.695, 8.32, 0.236], [0.296, 1.35, 0.55], [0.382, 6.391, 8.544], [10.129, 12.556, 2.586], [1.907, 6.231, 2.407], [7.548, 5.811, 13.497], [7.229, 5.388, 5.279], [3.448, 8.175, 12.417], [1.888, 7.002, 5.662], [9.743, 10.491, 10.011], [7.411, 10.049, 2.652], [8.537, 6.902, 8.522], [3.535, 0.504, 11.311], [12.517, 4.227, 0.673], [1.375, 13.107, 6.112], [5.335, 11.14, 5.387], [7.384, 0.159, 5.911], [13.901, 3.479, 3.845]], "Se": [[10.427, 2.738, 11.354], [8.755, 2.11, 0.409], [6.885, 2.74, 13.644], [7.604, 8.438, 13.508], [7.773, 0.828, 2.111], [8.489, 3.769, 4.028], [4.49, 6.033, 12.127], [6.23, 6.585, 10.613], [11.329, 10.728, 8.176], [10.846, 8.674, 11.396], [2.748, 1.253, 0.395], [12.999, 10.147, 3.33], [10.23, 12.483, 11.265], [10.974, 13.472, 0.483], [12.432, 13.061, 10.476], [8.867, 7.083, 4.871], [7.665, 11.319, 4.658], [2.992, 8.823, 10.095], [4.773, 13.676, 12.913], [11.971, 5.366, 9.003], [2.748, 12.058, 2.578], [10.904, 7.276, 8.089], [10.847, 4.07, 6.288], [14.019, 3.083, 11.773], [7.046, 1.222, 11.833], [6.601, 2.496, 3.256], [7.858, 11.818, 7.902], [8.327, 2.504, 10.297], [3.377, 1.104, 4.664], [14.406, 11.856, 0.564], [14.321, 9.433, 6.396], [7.177, 5.873, 1.397], [1.359, 8.201, 3.662], [12.241, 12.319, 3.787], [7.64, 14.136, 8.245], [9.726, 0.636, 5.329], [9.925, 9.293, 13.411], [6.73, 8.896, 11.359], [12.834, 7.8, 0.075], [7.941, 4.793, 7.587], [3.094, 2.307, 12.833], [5.006, 8.872, 4.539], [1.218, 1.606, 8.696], [4.22, 3.82, 8.927], [4.972, 12.974, 2.587], [5.011, 5.063, 1.362], [12.219, 11.818, 13.953], [1.379, 11.631, 8.079], [3.928, 7.17, 1.445], [2.281, 3.402, 7.608], [2.944, 12.254, 9.717], [5.483, 1.887, 8.661], [13.98, 8.623, 8.559], [6.022, 12.679, 11.113], [13.116, 4.552, 5.867], [6.272, 11.676, 1.166], [6.071, 2.172, 6.324], [2.714, 5.081, 4.371], [12.337, 8.829, 5.121], [2.213, 11.253, 4.708], [0.743, 10.392, 13.452], [1.358, 0.445, 3.646], [9.747, 10.255, 2.06], [8.012, 8.357, 6.649], [9.84, 5.43, 13.973], [10.49, 5.063, 11.722], [3.412, 14.232, 6.659], [5.774, 10.748, 7.833], [13.93, 0.913, 12.84], [1.409, 6.968, 12.881], [14.168, 1.403, 5.002], [1.556, 13.596, 11.176], [13.575, 6.173, 10.598], [11.865, 3.0, 2.638], [0.407, 3.744, 0.517], [10.696, 1.833, 7.087], [12.628, 6.324, 1.889], [2.728, 6.737, 9.1], [3.952, 8.031, 6.488], [13.651, 2.345, 9.594], [11.834, 13.042, 8.239], [7.565, 11.455, 12.306]]}}, "run_times": ["melt and quench on a learned NEP in LAMMPS, and an anneal on PET-MAD-S 1.6, 6 runs (100 atoms): 701 to 837 s each on 4 vCPUs (Intel Xeon).", "r²SCAN+rVV10 relaxation in VASP, 6 runs (100 atoms): 548 to 2,835 s each on 16 vCPUs (AMD EPYC, Intel Xeon).", "r²SCAN response to a field in VASP, 4 runs (100 atoms): 1,066 to 1,596 s each on 16 vCPUs (Intel Xeon).", "r²SCAN+rVV10 force constants in VASP, 4 runs (100 atoms): 445 to 817 s each on 16 vCPUs (AMD EPYC, Intel Xeon).", "r²SCAN+rVV10 elastic constants in VASP, 6 runs (100 atoms): 660 to 1,261 s each on 16 vCPUs (AMD EPYC, Intel Xeon).", "HSE06 levels in VASP, 4 runs (100 atoms): 152 to 250 s each on 16 vCPUs (AMD EPYC, Intel Xeon).", "r²SCAN optical spectrum in VASP, 4 runs (100 atoms): 513 to 660 s each on 16 vCPUs (AMD EPYC, Intel Xeon)."]}